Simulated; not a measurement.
{"formula": "ScTiTa2C4", "space_group": "P2/m", "property": "Bader charges", "method": {"name": "r²SCAN, with Bader's analysis of the density", "program": "our DFT code", "known_error": "In our tests on over 100 crystals, our DFT code's and VASP's mean charges of an element differed by 0.01 e in the median, and by about 0.3 e at most, in perchlorates, where our DFT code's match a calculation with all the electrons."}, "notes": ["Sites are numbered by element in the order of the structure's list, and are given only where an element's atoms differ by 0.05 e or more.", "A Bader charge is not an oxidation state: in a salt it's usually smaller, and in an alloy it also counts how the atoms share the space.", "Our own script averages the atoms' charges, and gives any maximum of the density on a bond between two like atoms of a non-metal or metalloid to those atoms.", "Electrons between the atoms, as in an electride, count as an atom's unless the density has a maximum there.", "The values leave out spin–orbit coupling."], "structure": {"cell": {"a": 5.468, "b": 3.154, "c": 5.477, "beta": 109.35}, "sites": [["Sc", "1a", 0, 0, 0], ["Ti", "1e", 0.5, 0.5, 0], ["Ta", "1f", 0, 0.5, 0.5], ["Ta", "1g", 0.5, 0, 0.5], ["C", "2m", 0.2543, 0, 0.747], ["C", "2n", 0.2588, 0.5, 0.259]], "relaxed_in": "r²SCAN", "starting_structure": "a calculated one from the Alexandria database"}, "values": {"mean_charges_e": {"Sc": 1.71, "Ti": 1.8, "Ta": 2.08, "C": -1.92}, "charges_of_unlike_sites_e": {"Ta1": 2.06, "Ta2": 2.11}, "mean_basin_volumes_Å3": {"Sc": 8.5, "Ti": 8.3, "Ta": 10.7, "C": 12.7}}, "ground_state": {"method": "r²SCAN", "program": "our DFT code", "energy_above_hull_meV_per_atom": 14, "magnetic_order": "none"}, "run_times": {"this_property": ["Our DFT code, r²SCAN single point with Bader charges (8 atoms, 960 k-points): 10 s on 16 vCPUs (AMD EPYC)."]}}